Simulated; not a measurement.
{"fragment": "SiH3SiHSiH3", "formula": "Si3H7", "covered_by": "Co*, 6 in the cell, or 5.4 a nm²", "face": "CoSi₂(111)", "about": "Part of a network of reactions for the thermal atomic layer deposition of CoSi2 on itself. The slab was cut from the crystal at rev-vdW-DF2's lattice (a = 5.349 Å), and is 10.7 Å thick, with its lowest 50% of atoms held and Si outermost. In rev-vdW-DF2 it had the lowest surface energy of 18 endings of 9 low-index faces that aren't polar, each in its smallest cell, at chemical potentials midway between those of the film's equilibria with its two neighbouring solids. In rev-vdW-DF2's tests of this slab with Cl, CO and an adatom, a finer k-mesh than the energies' moved an energy of adsorption by up to 0.02 eV (1.6%), a wider cell (where the site was the same) by 0.01 eV (1.2%), and more held layers by 0.09 eV (7.5%), where the percentages are of those energies' mean size.", "method": "Plane-wave PAW DFT in our DFT code. rev-vdW-DF2 made the structures and vibrations, from starts that learned potentials proposed, and r²SCAN+rVV10, optB88-vdW and RPBE are single points on those structures. optB88-vdW is close kin to rev-vdW-DF2, so their agreement shows little. RPBE has no dispersion, so it binds large fragments too weakly, to the slab and to each other. A star marks what is adsorbed. Energies are electronic, with no zero-point energy unless they say so. PET-MAD ran with D3 dispersion. The slab is Co36Si72, with its lowest 54 atoms held, in a cell of 1.12 nm² by 27.5 Å, with a dipole correction. Its k-mesh is 2×2 shifted for structures and 3×3 shifted for energies, which are extrapolated from a Gaussian smearing of 0.2 eV. Each energy had a search for lower electronic states. rev-vdW-DF2's also tested for a magnet, and the other methods have spin only where it found one. But r²SCAN+rVV10, which favours magnets, was tried with spin on this layer in any case. In a bond or a structure the slab's atoms are marked (s) and the layer's (l), and z is from the slab's highest atom under the layer alone. Atoms count as bonded within 1.22 times the sum of their covalent radii plus 0.1 Å, and hollows of different stacking aren't told apart. Wavenumbers are with the slab held still, so by the reduced mass the stretch of a bond to one of its atoms is too low, by up to about half where that atom is much the lighter. The layer is held still too, so the stretch of a heavy atom's bond to one of its light atoms can be several times too low. The layer serves as the surface. Its atoms stay near their places in the lowest arrangement found in which all touch the slab, and none of the slab's moves by over about 1.8 Å. Each energy is taken against that layer alone. Whatever the equation names is added to the whole layer. Whether such a layer would form, or last at a process's temperature, isn't tested here.", "the_layer_alone_in_rev-vdW-DF2": {"copies_by_their_bonds": {"Co to 3 Co and 4 Si": 6}}, "known_errors": ["Against 9 binding energies of H, O and small molecules on Ru, Rh and Ir, derived from measurements, the mean absolute error was 0.33 eV (29% of the mean size) in rev-vdW-DF2, 0.49 (43%) in r²SCAN+rVV10, 0.33 (29%) in optB88-vdW and 0.29 (25%) in RPBE. In rev-vdW-DF2, all of them were too strong. RPBE's error is mostly that of NH₃ and two alkanes, which it binds too weakly or not at all. In rev-vdW-DF2, 7 differences between them of over 0.2 eV (0.61 on average) were 25% off, and 100% had the right sign. So rev-vdW-DF2 missed our pass mark (0.2 eV and 25%, with differences under 50% off and 85% right in sign). Trends between faces are barely tested. No measured case had a halogen, a precursor or a large ligand, or was on Mo or a compound.", "That check is of clean faces. Among spectators only two values were checked, water's binding among O on Ru and CO's barrier to burning among O on Rh (with 0.44 of a layer, against the measured 0.5), and the mean absolute error was 0.18 eV (20% of the mean size) in rev-vdW-DF2, 0.33 (37%) in r²SCAN+rVV10, 0.18 (21%) in optB88-vdW and 0.27 (30%) in RPBE. These are too few for a pass.", "A lower arrangement may exist. A fragment that is no step's reactant has seldom had such a start.", "Of 161 random states and tops on covered faces, a search twice as long from another seed found one lower by over 0.1 eV for 29 (18%), by 1.12 eV at most, and only a higher one for 25. It found one for 1 of the 2 that had none.", "In 14 random cases with no spin in the narrower cells, VASP's r²SCAN+rVV10 gave the saddles' heights over their two ends within 0.008 eV of this program's on average (1.0% of their mean size), and 0.04 eV at worst."], "search": "The learned potential PET-MAD relaxed 112 starts, and then 64 changes to the lowest. Another learned potential relaxed the lowest again, with more starts. DFT relaxed 2 of the proposed structures.", "reaction": "3 SiH4(g) → SiH3SiHSiH3* + 2.5 H2(g)", "its_energy_eV": {"covered": {"rev-vdW-DF2": -3.41, "r²SCAN+rVV10": -3.62, "optB88-vdW": -2.96, "RPBE": -2.22, "range": "1.40 eV, 46% of their mean size (0.66 eV without RPBE)", "signs": "agree"}}, "in_rev-vdW-DF2": {"bonded": "Si to 1 Co (×2); H to 1 Co (×3); Si to 4 Co and 3 Si", "bonds_to_the_slab_Å": {"Si1–Co(l)": [2.25], "H3–Co(l)": [1.6], "Si5–Co(l)": [2.26, 2.44, 2.44], "Si5–Co(s)": [2.38], "Si5–Si(s)": [2.67, 2.68, 2.74], "H6–Co(l)": [1.59], "Si7–Co(l)": [2.25], "H10–Co(l)": [1.6]}, "own_bonds_Å": {"Si1–H2": 1.49, "Si1–H3": 1.68, "Si1–H4": 1.49, "Si1–Si5": 2.37, "Si5–H6": 1.76, "Si5–Si7": 2.37, "Si7–H8": 1.49, "Si7–H9": 1.49, "Si7–H10": 1.68}, "bader_charge_e": 0.27, "bader_charges_e": {"Si1": 1.82, "Si5": 0.55, "Si7": 1.82}, "work_function_eV": {"the_layer_alone": 4.79, "with_it": 4.46}, "wavenumbers_cm-1": "76 77 139 170 221 250 267 328 346 352 400 439 466 485 577 608 622 633 777 905 919 1134 1148 1567 1570 1576 2139 2141 2157 2171", "structure_Å": "Si1 0.00 0.00 2.75; H2 -1.18 -0.26 3.62; H3 0.09 -1.34 1.76; H4 1.25 -0.04 3.58; Si5 0.03 1.95 1.40; H6 1.48 2.80 1.94; Si7 -1.67 2.89 2.76; H8 -2.48 1.99 3.62; H9 -1.09 3.99 3.58; H10 -2.78 3.64 1.76; Co(l) -0.05 -0.33 0.53; Co(s) -0.15 1.85 -0.98; Si(s) -2.03 0.76 0.04; Si(s) 1.87 0.75 -0.14; Si(s) -0.09 4.14 -0.13; Co(l) 1.78 2.96 0.38; Co(l) -1.98 3.01 0.53"}, "notes": ["So that value says nothing of the layer's effect, and isn't given."], "doubts": ["Some of these results are doubtful; see the notes after them."], "notes_on_the_results": {"doubts": ["SiH3SiHSiH3* has a moment in r²SCAN+rVV10 that differs from rev-vdW-DF2's by over 2 μB, so that energy may include the slab's own magnetism.", "In rev-vdW-DF2 1 of 2 starts of SiH3SiHSiH3* didn't stay as they were. The lowest of those became SiH3SiSiH3* + H*, 0.30 eV below the given state, which may be short-lived.", "The layer alone has a moment in r²SCAN+rVV10 that differs from rev-vdW-DF2's by over 2 μB, so that energy may include the slab's own magnetism."]}, "run_times": ["a search for a fragment's layers with the learned potential PET-MAD (134 atoms): 1,951 s on 16 vCPUs (AMD EPYC).", "anneals by molecular dynamics, and relaxations with a learned potential, and not DFT (114 atoms): 98 s on one shared H100.", "relaxations with a learned potential, and not DFT, 2 runs (114 to 124 atoms): 1 to 11 s each on one shared H100.", "rev-vdW-DF2 relaxation of a slab in our DFT code, 7 runs (114 to 124 atoms): 100 to 1,171 s each on 16 vCPUs (AMD EPYC, Intel Xeon).", "rev-vdW-DF2 single point on a slab in our DFT code, with a search for lower electronic states, 3 runs (114 to 124 atoms): 68 to 420 s each on 16 vCPUs (AMD EPYC, Intel Xeon).", "a search for a fragment's poses with the learned potential PET-MAD (124 atoms): 1,360 s on 16 vCPUs (Intel Xeon).", "r²SCAN+rVV10 single point on a slab in our DFT code, with a search for lower electronic states, 2 runs (114 to 124 atoms): 173 to 242 s each on 16 vCPUs (AMD EPYC, Intel Xeon).", "optB88-vdW single point on a slab in our DFT code, with a search for lower electronic states, 2 runs (114 to 124 atoms): 43 to 67 s each on 16 vCPUs (AMD EPYC).", "RPBE single point on a slab in our DFT code, with a search for lower electronic states, 2 runs (114 to 124 atoms): 55 s each on 16 vCPUs (AMD EPYC, Intel Xeon).", "r²SCAN+rVV10 single point on a slab in our DFT code, with a search for lower electronic states, 2 runs (114 to 124 atoms): 384 to 503 s each on 32 vCPUs (AMD EPYC, Intel Xeon).", "rev-vdW-DF2 force constants of an adsorbate by finite differences in our DFT code, 2 runs (124 atoms): 405 to 764 s each on 16 vCPUs (AMD EPYC, Intel Xeon)."]}